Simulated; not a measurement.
{"formula": "Cs3CeY2Se6", "space_group": "C2/m", "property": "band gap", "method": {"name": "HSE06, without phonons or spin–orbit coupling", "program": "dft", "known_error": "We have no test on such magnets, and in our tests on 44 magnetic insulators of 3d metals HSE06 missed the measured gap by 0.7 eV on average."}, "notes": ["The least direct gap is taken within one spin.", "Coordinates of k are in the reciprocal axes of the conventional cell.", "The remaining notes are on the crystal's structure and ground state.", "r²SCAN leaves the 4f electron of trivalent Ce at the Fermi level, which can make an insulator a metal. A partly filled 4f shell has several states in r²SCAN, and a calculation can end in one that is up to 0.1 eV per atom above the lowest.", "r²SCAN+rVV10 can choose the wrong magnetic order, or give one to a crystal that really has none."], "caution": "The crystal's structure or ground state is in some doubt; see the notes after the results.", "structure": {"cell": {"a": 7.412, "b": 12.838, "c": 8.675, "beta": 106.56}, "sites": [["Cs", "2a", 0, 0, 0], ["Cs", "4g", 0, 0.3354, 0], ["Ce", "2d", 0, 0.5, 0.5], ["Y", "4h", 0, 0.1669, 0.5], ["Se", "4i", 0.2199, 0, 0.6876], ["Se", "8j", 0.2343, 0.3287, 0.6887]], "relaxed_in": "r²SCAN+rVV10", "starting_structure": "a calculated one from the Alexandria database"}, "values": {"band_gap_eV": 2.71, "gap_type": "between opposite spins", "valence_top_at": "Γ", "conduction_bottom_at": "zone-boundary point k = (0, 1, 0)", "least_direct_gap_eV": 3.01, "least_direct_gap_at": "zone-boundary point k = (0, 1, 0)"}, "ground_state": {"method": "r²SCAN+rVV10", "program": "dft", "energy_above_hull_meV_per_atom": 3, "band_gap_eV": 0.8, "magnetic_order": "ferromagnetic", "kind_of_order_is_decided_in_this_method": false}, "notes_on_the_results": {"notes": ["The valence top is in the minority spin, and the conduction bottom in the other.", "The remaining notes are on the crystal's structure and ground state.", "The magnetic order is undecided, since the lowest states are too close to rank with confidence. The spins lie 7.4 Å or more apart and hardly couple, so they would be paramagnetic at all but the lowest temperatures."]}, "run_times": {"this_property": ["HSE06 single point with band energies, with its SCF unconverged (12 atoms, 3×3×3 k-mesh, bands at 5 k-points, spin-polarised): 64 s on 16 vCPUs (AMD EPYC).", "HSE06 single point with band energies (12 atoms, 3×3×3 k-mesh, bands at 5 k-points, spin-polarised): 9.2 min on 16 vCPUs (Intel Xeon).", "Together these used 2.7 vCPU-hours."]}}